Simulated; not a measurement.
{"formula": "Sc3Co2In4", "space_group": "P-6", "property": "magnetic moments under pressure", "method": {"name": "r²SCAN, from cells of slightly less and more volume with the shape and atoms relaxed, at 0 K", "program": "dft", "known_error": "In our tests of r²SCAN on three strongly magnetic metals, the net moment's fall with pressure was within 12% of the measured one in two of them, but three times too small in YFe₂, and in 29 crystals whose d ln m/d ln V was 1 or more, another meta-GGA found no magnetic order in half, and typically differed by a factor of two in the rest."}, "notes": ["The remaining notes are on the crystal's structure and ground state.", "r²SCAN puts the magnetic metals Cr, Fe and Co too low in energy beside many of their compounds, so one that has been made can seem unstable, most of all where that element is among its competing phases.", "r²SCAN can give a metal moments that are too large, or that the real one lacks, and can choose the wrong order."], "caution": "Some of these results are doubtful; see the notes after them.", "structure": {"cell": {"a": 7.7, "c": 3.357}, "sites": [["Sc", "3j", 0.0436, 0.416, 0], ["Co", "1a", 0, 0, 0], ["Co", "1d", "1/3", "2/3", 0.5], ["In", "1f", "2/3", "1/3", 0.5], ["In", "3k", 0.2629, 0.2622, 0.5]], "relaxed_in": "r²SCAN", "starting_structure": "a calculated one, made by putting other elements into a structure from the Materials Project or the Crystallography Open Database and relaxing it with the learned potential PET-OMat"}, "values": {"log_moment_slope_with_log_volume": 1.88, "hydrostatic_bulk_modulus_GPa": 88.4}, "ground_state": {"method": "r²SCAN", "program": "dft", "energy_above_hull_meV_per_atom": 14, "magnetic_order": "ferrimagnetic", "kind_of_order_is_decided_in_this_method": false}, "notes_on_the_results": {"notes": ["With 2% less and more volume (steps of 0.02 in ln V), and the shape and atoms relaxed, in the same magnetic order, the pressure changes by +1.85 and −1.69 GPa, which is a bulk modulus of 88.4 GPa. Each 1% of volume changes a by 0.29% and c by 0.42%.", "The integral of the spin density's size, which is 0.36 μB per atom, changes by −3.79% when squeezed and by +3.72% when stretched, so d ln m/d ln V is 1.88. The net moment changes by −0.012 and +0.010 μB per formula unit.", "Its elastic constants give a hydrostatic bulk modulus of 82.7 GPa instead, so the modulus and any slopes are rough.", "The remaining notes are on the crystal's structure and ground state.", "The magnetic order is undecided, since the lowest states are too close to rank with confidence."]}, "run_times": {"this_property": ["r²SCAN relaxation in a fixed cell, 5 runs (9 atoms, 735 k-points, spin-polarised): from 17 s (2 steps) to 34 s (3 steps) on 16 vCPUs (AMD EPYC), summing to 2.2 min."]}}